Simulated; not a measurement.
{"formula": "Ba4Sr2Ca3", "space_group": "P-1", "property": "electric field gradients and quadrupole couplings", "method": {"name": "r²SCAN", "program": "dft", "known_error": "In our tests on 74 crystals, none a known magnet or with a U, 83 quadrupole couplings lay typically 10% from the measured ones, but small ones can be far off, and in four salts with nearly degenerate d orbitals Fe's Mössbauer splittings were mostly 1.6 to 3 times too large."}, "caution": "Some of these results are doubtful; see the notes after them.", "structure": {"cell": {"a": 10.166, "b": 10.174, "c": 11.108, "alpha": 115.39, "beta": 94.28, "gamma": 101}, "sites": [["Ba", "2i", 0.0171, 0.4003, 0.1362], ["Ba", "2i", 0.128, 0.8462, 0.4702], ["Ba", "2i", 0.3096, 0.9249, 0.8618], ["Ba", "2i", 0.4293, 0.3775, 0.2012], ["Sr", "2i", 0.2469, 0.3029, 0.8077], ["Sr", "2i", 0.4587, 0.1846, 0.4709], ["Ca", "2i", 0.0953, 0.0328, 0.195], ["Ca", "2i", 0.1964, 0.4703, 0.5215], ["Ca", "2i", 0.3543, 0.75, 0.1448]], "relaxed_in": "r²SCAN", "starting_structure": "a calculated one from the Alexandria database"}, "values": {"sites": null}, "ground_state": {"method": "r²SCAN", "program": "dft", "energy_above_hull_meV_per_atom": 0, "magnetic_order": "ferromagnetic", "kind_of_order_is_decided_in_this_method": false}, "notes_on_the_results": {"notes": ["The run for the nuclei lost most of the crystal's weak moments, so its values aren't those of the magnetic state.", "The gradients are for atoms at rest. Vzz is the tensor's principal value of largest size, in 10²¹ V/m², and η its asymmetry. C_Q is the size of eQVzz/h, for ¹³⁷Ba, which has spin 3/2 and Q = +236 mb (Stone, IAEA, INDC(NDS)-0833, 2021). A site's number counts its element's sites in the structure's order. None is given as a value, since a gradient at Ba didn't settle.", "The gradient at Ba1 didn't settle, since its Vzz of about −1.92 changes by 1.10 on a coarser mesh of k-points.", "The gradient at Ba2 didn't settle, since its Vzz of about −2.59 changes by 1.75 on a coarser mesh of k-points.", "The gradient at Ba3 didn't settle, since its Vzz of about +1.84 changes by 1.59 on a coarser mesh of k-points.", "The gradient at Ba4 didn't settle, since its Vzz of about −2.73 changes by 1.38 on a coarser mesh of k-points.", "Vzz at other sites: Sr1 +0.54, Sr2 +0.64, Ca1 −0.22 (with η = 0.91, so of unsure sign), Ca2 +0.33, Ca3 +0.31. Vzz at Sr and Ca is unsure, since it changes much with the k-points.", "At another element's site that isn't called unsure, a coarser mesh of k-points may change the gradient by up to a quarter, or by 0.04 × 10²¹ V/m² where it is small.", "The remaining notes are on the crystal's structure and ground state.", "The crystal's relaxation began in space group C2/c with 18 atoms in the primitive cell, and didn't keep that symmetry.", "The magnetic order is undecided, since a rougher run with opposed spins, which are slight within the atomic spheres, ended near or below parallel spins and wasn't followed up. DFT often gives a metal weak moments that the real one lacks, so this one's may not be real."]}, "run_times": {"this_property": ["r²SCAN single point with electric field gradients, 2 runs (18 atoms, spin-polarised): 21 min (240 k-points) and 23 min (96 k-points) on 32 vCPUs (Intel Xeon)."]}}